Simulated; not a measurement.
{"formula": "Rb3PbMn2F9", "space_group": "P-3m1", "property": "effective masses", "method": {"name": "r²SCAN+U without spin–orbit coupling or phonons, as the bare bands' conductivity masses, averaged over each edge's carriers at 300 K", "program": "The DFT code and BoltzTraP2 26.3.1"}, "notes": ["A carrier's mass is the harmonic mean over directions.", "The distance to the next band is the least at one k-point, among the states within 0.1 eV of the edge.", "Spin–orbit coupling on its heavy atoms can change the masses markedly.", "The moments are held in their order, which a real crystal may have lost at 300 K. Another order, even of nearly the same energy, can halve or double a heavy mass.", "These masses can depend strongly on the U, and with the same U two codes differed by a quarter in one of our tests. Real carriers in such a crystal may hop as small polarons, which are left out.", "The remaining notes are on the crystal's structure and ground state.", "In our tests on five chlorides and bromides, the gap in r²SCAN with a U was up to 1.5 eV too narrow. We have tested no fluoride, whose gap may be several eV too narrow.", "With spin–orbit coupling a gap in r²SCAN+U is usually too narrow, so it needn't be nearer the real one than the gap without.", "r²SCAN+U can choose the wrong magnetic order, or give one to a crystal that really has none."], "caution": "Some of these results are doubtful; see the notes after them.", "structure": {"cell": {"a": 6.203, "c": 7.767}, "sites": [["Rb", "1a", 0, 0, 0], ["Rb", "2d", "1/3", "2/3", 0.3163], ["Pb", "1b", 0, 0, 0.5], ["Mn", "2d", "1/3", "2/3", 0.8492], ["F", "3e", 0.5, 0, 0], ["F", "6i", 0.1761, 0.8239, 0.6898]], "relaxed_in": "r²SCAN+U (U = 1.7 eV on Mn)", "starting_structure": "a calculated one from the Alexandria database"}, "values": {"electron_mass_mₑ": 2.0, "electron_masses_by_direction_mₑ": {"in the ab plane": 2.0, "along c": 2.1}, "electron_density_of_states_mass_mₑ": 2.8, "effective_density_of_conduction_states_at_300_K_per_cm3": 1.2e+20, "conduction_bottom_at": "A", "distance_to_the_next_conduction_band_of_its_spin_eV": 0.34, "hole_mass_mₑ": 4.6, "hole_masses_by_direction_mₑ": {"in the ab plane": 3.3, "along c": 24}, "hole_density_of_states_mass_mₑ": 6.4, "effective_density_of_valence_states_at_300_K_per_cm3": 4e+20, "valence_top_at": "K", "distance_to_the_next_valence_band_of_its_spin_eV": 0.21}, "ground_state": {"method": "r²SCAN+U", "program": "dft", "energy_above_hull_meV_per_atom": 25, "magnetic_order": "antiferromagnetic"}, "notes_on_the_results": {"on_the_method": {"known_error": "We have no test on magnets or on bands as narrow as its holes', whose masses depend strongly on the functional and the U, and whose real carriers often hop as small polarons."}}, "run_times": {"this_property": ["r²SCAN+U single point with band energies, 5 runs (15 atoms, 144 k-points, spin-polarised): from 22 s (bands at 38 k-points) to 94 s (bands at 320 k-points) on 16 vCPUs (Intel Xeon), summing to 5.5 min.", "BoltzTraP2, band interpolation and Boltzmann transport (15 atoms, 10 bands, 466 irreducible k-points): 6 s on 4 vCPUs (Intel Xeon).", "Together these used 88 vCPU-minutes."]}}